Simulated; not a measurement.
{"formula": "CaRuO3", "space_group": "Cmcm", "property": "lattice thermal conductivity", "of": {"temperature_K": 300}, "method": {"name": "the phonons' Boltzmann equation with three-phonon, four-phonon and isotope scattering but none by spins, and wave-like tunnelling between branches, on forces from r²SCAN", "program": "The DFT code, phono3py 4.13 and FourPhonon 1.3, with our own scripts for the force constants", "known_error": "In our test of r²SCAN near 300 K on 44 crystals that are bonded in three dimensions, it lay typically 13% above single crystals' measured values and 50% above polycrystals', and one in ten was off by a factor of 2. None of those was a metal or a magnet, or held hydrogen."}, "notes": ["The crystal is taken as perfectly ordered, and any mixing of its elements on one kind of site, as in a solid solution, would usually lower the conductivity, and greatly if their masses differ widely.", "The conductivity is a mean over directions, for the perfect lattice as it is at 0 K, whether or not that survives to this temperature.", "The force constants were fitted to the forces in 64 randomly displaced supercells, with Born charges found by perturbation theory with PBEsol+U, on the crystal as relaxed in that, with a U of 3.5 eV on Ru.", "The strongest bonds set the cubic forces' share, which says little of a loosely held atom.", "The carriers' medians are weighted by the heat that each mode carries, and that of the free path needn't be the product of the other two. These medians follow whichever modes still carry the heat, so more scattering can raise them.", "The carriers' speed along a direction is only its part that way, and the figures that name no direction are of the mean.", "Branches are counted from the lowest at each wavevector.", "The phonons' mesh has 1,050 wavevectors, and a listed mode's share of the heat is that of all its equivalent wavevectors together. The modes nearest Γ also stand for the longer waves that the mesh misses, so their shares, and those of the lowest frequencies, depend on the mesh.", "Tunnelling between branches is in the conductivity, and is left out of the shares of the heat and of the medians.", "The grains' walls are taken to scatter every phonon. The values by axis within one grain have the bulk crystal's tunnelling.", "An element's sites are numbered in the order in which the structure lists them.", "The heat capacity and the diffusivity too are the vibrations' alone.", "Wavevectors q are in the reciprocal axes of the conventional cell.", "The remaining notes are on the crystal's structure and ground state.", "r²SCAN can choose the wrong magnetic order, or give one to a crystal that really has none."], "caution": "The crystal's structure or ground state is in some doubt; see the notes after the results.", "values": {"conductivity_W_per_m_K": 17, "conductivity_by_axis_W_per_m_K": {"a": 26, "b": 9.3, "c": 15}, "isotopically_pure_conductivity_W_per_m_K": 17, "conductivity_in_100_nm_grains_W_per_m_K": 11, "conductivity_by_axis_within_one_100_nm_grain_W_per_m_K": {"a": 19, "b": 5.3, "c": 9.7}, "frequency_below_which_heat_is_carried_in_100_nm_grains_cm-1": {"50%": 145, "90%": 393}, "percent_of_heat_by_the_lowest_three_branches_in_100_nm_grains": 52, "lattice_thermal_diffusivity_mm2_per_s": 5.8, "isochoric_heat_capacity_MJ_per_m3_K": 2.88, "heat_carriers": {"median_free_path_nm": 26, "median_speed_km_per_s": 3.6, "median_lifetime_ps": 6.6, "percent_of_heat_capacity_that_carries_half_the_heat": 2.3}, "heat_carriers_along_the_best_direction": {"median_speed_km_per_s": 3.1, "median_lifetime_ps": 5.4, "percent_of_heat_capacity_that_carries_half_the_heat": 2.7}, "heat_carriers_along_the_worst_direction": {"median_speed_km_per_s": 2.7, "median_lifetime_ps": 14, "percent_of_heat_capacity_that_carries_half_the_heat": 0.34}, "frequency_below_which_heat_is_carried_cm-1": {"50%": 115, "90%": 285}, "percent_of_heat_by_frequency_cm-1": {"0 to 50": 15, "50 to 100": 28, "100 to 150": 23, "150 to 200": 14, "200 to 250": 6, "250 to 300": 5, "300 to 350": 1, "350 to 400": 1, "400 to 450": 2, "over 450": 5}, "percent_of_heat_by_branch": {"1": 20, "2": 22, "3": 22, "4": 6, "5": 5, "6": 2, "7 to 30": 22}, "modes_that_carry_the_most_heat": [{"branch": 3, "at": "q = (0, 1/5, 0)", "equivalent_wavevectors": 2, "frequency_cm-1": 44, "speed_km_per_s": 6.3, "lifetime_ps": 90, "percent_of_heat": 3.0}, {"branch": 3, "at": "q = (0, 0, 1/7)", "equivalent_wavevectors": 2, "frequency_cm-1": 53, "speed_km_per_s": 8.0, "lifetime_ps": 57, "percent_of_heat": 2.9}, {"branch": 3, "at": "q = (1/15, 0, 0)", "equivalent_wavevectors": 2, "frequency_cm-1": 58, "speed_km_per_s": 8.1, "lifetime_ps": 42, "percent_of_heat": 2.4}, {"branch": 1, "at": "q = (0, 1/5, 1/7)", "equivalent_wavevectors": 4, "frequency_cm-1": 36, "speed_km_per_s": 3.6, "lifetime_ps": 130, "percent_of_heat": 2.3}, {"branch": 3, "at": "q = (1/15, 0, 1/7)", "equivalent_wavevectors": 4, "frequency_cm-1": 70, "speed_km_per_s": 7.1, "lifetime_ps": 26, "percent_of_heat": 1.9}, {"branch": 2, "at": "q = (1/15, 0, 1/7)", "equivalent_wavevectors": 4, "frequency_cm-1": 49, "speed_km_per_s": 5.0, "lifetime_ps": 53, "percent_of_heat": 1.9}, {"branch": 2, "at": "q = (1/15, 1/5, 0)", "equivalent_wavevectors": 4, "frequency_cm-1": 40, "speed_km_per_s": 4.0, "lifetime_ps": 76, "percent_of_heat": 1.8}, {"branch": 1, "at": "q = (1/15, 1/5, 1/7)", "equivalent_wavevectors": 8, "frequency_cm-1": 43, "speed_km_per_s": 3.6, "lifetime_ps": 38, "percent_of_heat": 1.2}], "heat_capacity_weighted_anharmonic_linewidth_percent_of_frequency": 0.96, "cubic_forces_at_classical_thermal_displacements_percent_of_harmonic": 15, "four_phonon_percent_of_heat_carrying_phonons_scattering": 5, "tunnelling_percent_of_conductivity": 2}, "structure": {"cell": {"a": 3.132, "b": 9.772, "c": 7.289}, "sites": [["Ca", "4c", 0, 0.2499, 0.25], ["Ru", "4a", 0, 0, 0], ["O", "4c", 0, 0.929, 0.25], ["O", "8f", 0, 0.3728, 0.5514]], "relaxed_in": "r²SCAN", "starting_structure": "a calculated one from the Alexandria database"}, "ground_state": {"method": "r²SCAN", "program": "dft", "energy_above_hull_meV_per_atom": 0, "magnetic_order": "antiferromagnetic"}, "notes_on_the_results": {"notes": ["The forces are those of the antiferromagnetic state that was calculated, at 0 K. Its spins then have less symmetry than the crystal, so the fit averages the force constants over their domains, and misses the harmonic forces by 0.5%. Heat that the spins carry is left out, and so is their scattering of phonons. That scattering would lower the lattice's part, above all where the spins are disordered. In our test at 300 K, MnF₂, MnO and MnTe, and NiO and Fe₂O₃ with a U, came out at 0.7 to 1.4 times their measured conductivities, but Cr₂O₃ at 3.4 times.", "The conductivity would be 6% higher without four-phonon scattering, and 3% lower in the relaxation-time approximation.", "Our own correction for the longest sound waves, which phono3py's mesh samples poorly, gives 10% of the conductivity.", "By the fitted force constants, the lowest optical mode at Γ is 118 cm⁻¹, moving the atoms mostly along a, with 84% of its kinetic energy on Ru and 16% on O (16% on O2); and the lowest mode of the waves that double the cell, at q = (0, 0, 1/2), is 77 cm⁻¹, moving the atoms mostly along a, with 60% of its kinetic energy on Ru, 23% on O (16% on O2) and 17% on Ca.", "A separate calculation of its harmonic spectrum, by frozen waves, found no imaginary mode at its own wavevectors.", "The remaining notes are on the crystal's structure and ground state.", "Without a U, the gap in r²SCAN of a compound with moments on an open d shell can be several times too narrow.", "The ground state leaves out spin–orbit coupling, which is strong on Ru, and can change or remove the moments, and with them the order and any gap."]}, "run_times": {"this_property": ["Drawing of randomly displaced supercells: 2 s on 4 vCPUs (AMD EPYC).", "r²SCAN single point, 68 runs (spin-polarised): from 64 s (60 atoms, 3×3×3 k-mesh) to 6.4 min (100 atoms, 48 k-points) on 16 vCPUs (AMD EPYC), summing to 3.1 h.", "PBEsol+U single point, 4 runs (20 atoms, spin-polarised): from 8 s (24 k-points, light settings) to 13 s (40 k-points) on 4 vCPUs (AMD EPYC), summing to 41 s.", "PBEsol+U single point (20 atoms, 180 k-points, spin-polarised): 20 s on 16 vCPUs (AMD EPYC).", "PBEsol+U search for the lowest filling of the orbitals, 2 runs (20 atoms, 12 k-points, spin-polarised, light settings): 8 to 25 s each on 4 vCPUs (AMD EPYC).", "PBEsol+U relaxation (20 atoms, 40 k-points, spin-polarised, 6 steps): 16 s on 16 vCPUs (AMD EPYC).", "PBEsol+U single point with band energies, 3 runs (20 atoms, 180 k-points, spin-polarised): from 15 s (bands at 10 k-points) to 25 s (bands at 104 k-points) on 16 vCPUs (AMD EPYC), summing to 60 s.", "PBEsol+U DFPT permittivity and Born charges with their ground state (20 atoms, 120 k-points, 288-point k-mesh for the field's response in a reduced basis, spin-polarised): 5.2 min on 16 vCPUs (AMD EPYC).", "phono3py and FourPhonon, phonon Boltzmann transport with three-phonon scattering and randomly sampled four-phonon processes, after a fit of force constants to given forces (10 atoms, 1,050 three-phonon q-points): 3.5 min on 16 vCPUs (Intel Xeon).", "Together these used 52 vCPU-hours."]}}